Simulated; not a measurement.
{"series": "Binding of C₂H₇NO, to give Cu(II) with n × ethanolamine, at a net charge of +2", "what_changes": "the number of ligands, n", "about": "These values are gathered from the members' own records, and the series may have further members that aren't given here. A pair of members is compared in the methods that have both. The methods disagree on it if two put it in opposite orders, each by more than any stated margin, and it's otherwise too close to tell if one is within that margin. Signs are counted likewise. A percentage is null where the mean size is within the margin. Agreement between methods doesn't show that they're right.", "quantities": [{"quantity": "log₁₀ K of binding, with 12 outer waters", "methods_and_checks": ["Single points in def2-TZVPD and SMD water, with any CCSD(T) in a local approximation (DLPNO) and near its basis limit, on B3LYP-D4's structures and vibrations of the lowest forms that a learned potential proposed, at 25 °C. Any CCSD(T) has ωB97M-V's outer waters. All methods share their arrangements, which scatter by about 6 kJ/mol a solute, so small differences between members may be chance. Against 553 binding constants that were measured, or follow from measured constants, ωB97M-V's values with 12 outer waters were 2.5 powers of ten off on average (50% of their mean size), with a mean error of +1.8. The other methods' average misses were: PBE0-D3(BJ) 3.3, r²SCAN-D4 2.9, CCSD(T) 2.5 (on 131). Between like-charged cases that differ only in the ion or the ligand, the 2741 changes were off by 67% of their measured mean size, and 92% of the 1754 of a power of ten or more had the right sign. Within one oxidation state, the 2708 changes were off by 67% of their measured mean size, and 92% of the 1736 of a power of ten or more had the right sign. The check of ωB97M-V, whose marks were 2 powers of ten, 50% and 85%, was missed."], "members": [{"member": "n = 1", "note": "[Cu(H₂O)₆]²⁺ + C₂H₇NO ⇌ [Cu(C₂H₇NO)(H₂O)₄]²⁺ + 2 H₂O.", "ωB97M-V": 7.7, "PBE0-D3(BJ)": 8.8, "r²SCAN-D4": 7.8}, {"member": "n = 2", "note": "[Cu(C₂H₇NO)(H₂O)₄]²⁺ + C₂H₇NO ⇌ [Cu(C₂H₇NO)₂(H₂O)₂]²⁺ + 2 H₂O.", "ωB97M-V": 6.6, "PBE0-D3(BJ)": 6.6, "r²SCAN-D4": 6.1}], "agreement": {"margin": 0.5, "all methods": {"on_each_member's_sign": {"agree": 2, "disagree": 0}, "on_each_pair's_order": {"agree": 1, "disagree": 0}}, "PBE0-D3(BJ) against ωB97M-V": {"on_each_member's_sign": {"agree": 2, "disagree": 0}, "on_each_pair's_order": {"agree": 1, "disagree": 0}, "mean_difference": 0.55, "mean_absolute_difference_as_percent_of_the_mean_size": 7.7, "mean_absolute_difference_in_changes_between_members_as_percent_of_their_mean_size": 100.0}, "r²SCAN-D4 against ωB97M-V": {"on_each_member's_sign": {"agree": 2, "disagree": 0}, "on_each_pair's_order": {"agree": 1, "disagree": 0}, "mean_difference": -0.2, "mean_absolute_difference_as_percent_of_the_mean_size": 4.2, "mean_absolute_difference_in_changes_between_members_as_percent_of_their_mean_size": 54.5}}}, {"quantity": "log₁₀ K of binding, with no outer waters", "methods_and_checks": ["Single points in def2-TZVPD and SMD water, with any CCSD(T) in a local approximation (DLPNO) and near its basis limit, on B3LYP-D4's structures and vibrations of the lowest forms that a learned potential proposed, at 25 °C. Each species' form was chosen by ωB97M-V, allowing for outer waters, and so needn't be its lowest without them, or in another method. Against 553 binding constants that were measured, or follow from measured constants, ωB97M-V's values with no outer waters were 9.3 powers of ten off on average (185% of their mean size), with a mean error of +9.3. The other methods' average misses were: PBE0-D3(BJ) 10.0, r²SCAN-D4 10.1, LC-ωPBE-D3(BJ) 10.4, CCSD(T) 9.1 (on 188). Between like-charged cases that differ only in the ion or the ligand, the 2741 changes were off by 121% of their measured mean size, and 93% of the 1754 of a power of ten or more had the right sign. Within one oxidation state, the 2708 changes were off by 120% of their measured mean size, and 93% of the 1736 of a power of ten or more had the right sign. The check of ωB97M-V, whose marks were 2 powers of ten, 50% and 85%, was missed."], "members": [{"member": "n = 1", "note": "[Cu(H₂O)₆]²⁺ + C₂H₇NO ⇌ [Cu(C₂H₇NO)(H₂O)₄]²⁺ + 2 H₂O.", "ωB97M-V": 10.4, "PBE0-D3(BJ)": 11.0, "r²SCAN-D4": 11.2, "LC-ωPBE-D3(BJ)": 12.5}, {"member": "n = 2", "note": "[Cu(C₂H₇NO)(H₂O)₄]²⁺ + C₂H₇NO ⇌ [Cu(C₂H₇NO)₂(H₂O)₂]²⁺ + 2 H₂O.", "ωB97M-V": 8.2, "PBE0-D3(BJ)": 8.8, "r²SCAN-D4": 8.6, "LC-ωPBE-D3(BJ)": 10.0}], "agreement": {"margin": 0.5, "all methods": {"on_each_member's_sign": {"agree": 2, "disagree": 0}, "on_each_pair's_order": {"agree": 1, "disagree": 0}}, "PBE0-D3(BJ) against ωB97M-V": {"on_each_member's_sign": {"agree": 2, "disagree": 0}, "on_each_pair's_order": {"agree": 1, "disagree": 0}, "mean_difference": 0.6, "mean_absolute_difference_as_percent_of_the_mean_size": 6.5, "mean_absolute_difference_in_changes_between_members_as_percent_of_their_mean_size": 0.0}, "r²SCAN-D4 against ωB97M-V": {"on_each_member's_sign": {"agree": 2, "disagree": 0}, "on_each_pair's_order": {"agree": 1, "disagree": 0}, "mean_difference": 0.6, "mean_absolute_difference_as_percent_of_the_mean_size": 6.5, "mean_absolute_difference_in_changes_between_members_as_percent_of_their_mean_size": 18.2}, "LC-ωPBE-D3(BJ) against ωB97M-V": {"on_each_member's_sign": {"agree": 2, "disagree": 0}, "on_each_pair's_order": {"agree": 1, "disagree": 0}, "mean_difference": 1.95, "mean_absolute_difference_as_percent_of_the_mean_size": 21.0, "mean_absolute_difference_in_changes_between_members_as_percent_of_their_mean_size": 13.6}}}, {"quantity": "the product's shortest bond from the centre to that ligand, in Å", "methods_and_checks": ["B3LYP-D4 in C-PCM water, with no outer waters. Each species' form was chosen by ωB97M-V, allowing for outer waters, and so needn't be its lowest without them, or in another method."], "members": [{"member": "n = 1", "note": "In [Cu(C₂H₇NO)(H₂O)₄]²⁺.", "B3LYP-D4": 1.991}, {"member": "n = 2", "note": "In [Cu(C₂H₇NO)₂(H₂O)₂]²⁺.", "B3LYP-D4": 1.994}]}]}